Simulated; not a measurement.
{"formula": "TaRuSb", "space_group": "F-43m", "property": "self-trapping of a carrier as a small polaron", "of": {"carrier": "electron"}, "method": {"name": "r²SCAN supercell at one k-point, searched from several distortions in PBEsol, with the carrier's self-interaction avoided by taking its energy from an orbital of the distorted, neutral cell and its forces from a run with a twentieth of it", "program": "VASP 6.6.1, with our DFT code for the permittivities", "known_error": "In 34 cases in oxides and halides, of which only three were free holes, it agreed with measurement on whether a carrier traps itself."}, "notes": ["A starting distortion around a single atom was calculated for Ta and Ru, and for no other element.", "The values leave out spin–orbit coupling."], "caution": "The crystal's structure or ground state is in some doubt; see the notes after the results.", "values": {"trapping_energy_eV": 0.0}, "structure": {"cell": {"a": 6.153}, "sites": [["Ta", "4a", 0, 0, 0], ["Ru", "4c", 0.25, 0.25, 0.25], ["Sb", "4b", 0.5, 0.5, 0.5]], "relaxed_in": "r²SCAN", "starting_structure": "a calculated one from the Materials Project"}, "ground_state": {"method": "r²SCAN", "program": "our DFT code", "energy_above_hull_meV_per_atom": 0, "magnetic_order": "none"}, "notes_on_the_results": {"notes": ["The supercell has 48 atoms, and its images lie 10.7 Å apart. In that cell, at one mean-value k-point, away from Γ, VASP relaxed two starting distortions with PBEsol, in which none bound the electron, and then the likeliest of them with r²SCAN. In r²SCAN, at that k-point, the undistorted cell's lowest empty orbital is 79% on Ta and 16% on Ru, counting only what lies within spheres about the atoms, which would miss much of it if it is s-like.", "No self-trapped electron was found. From the likeliest starting structure it spread too far to count as localised in both functionals, even when the forces that it exerts on the atoms were artificially increased. So the trapping energy is given as 0. A large polaron, wider than the cell, isn't ruled out.", "The remaining notes are on the crystal's structure and ground state.", "Without spin–orbit coupling, a narrow gap in r²SCAN of a compound of Sb, Te, Hg or Tl can be too wide as well as too narrow."]}, "run_times": {"this_property": ["Our DFT code, r²SCAN single point (3 atoms, 6×6×6 k-mesh): 5 s on 4 vCPUs (AMD EPYC).", "Our DFT code, r²SCAN DFPT Γ-point phonons, permittivity and Born charges with their ground state (3 atoms, 6×6×6 k-mesh, further k-points of its own for the field's response): 13 s on 4 vCPUs (AMD EPYC)."]}}